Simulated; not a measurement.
{"formula": "Ho6Mn23", "space_group": "Fm-3m", "property": "magnetic ground state among collinear orders", "method": {"name": "r²SCAN", "program": "our DFT code", "known_error": "On metals of V to Ni other than oxides and halides in our tests, it told rightly whether a magnet has a net moment or is an antiferromagnet in 82 of 96, made strong magnets' net moments 14% too large on average, and gave moments to 13 of 22 that have no magnetic order. Its competing phases and elements may have used any of our builds. Put on one zero, their energies agreed within 0.13 meV per atom in nine of ten, but about one magnetic run in fifty ended in another state."}, "notes": ["The moments are spins alone, and a site's is that within a sphere whose radius is about 0.4 of its atom's shortest bond.", "A label such as Mn1 counts that element's sites, in the structure's order.", "The polarisation is averaged over about 0.1 eV.", "Moments that are too large can reverse the polarisation's sign, as they do in iron.", "Ho is calculated as trivalent, with its 4f electrons held in the core, so their moment and levels are left out. Its PAW file is pslibrary's, regenerated with an added f projector that was set by agreement with VASP.", "In our tests r²SCAN made most magnetic metals' net moments too large, a few by over half. A weak moment can be several times too large, and even a large one may not be real.", "r²SCAN's large moments on Mn made several metals' volumes over 5% too large in our tests."], "caution": "Some of these results are doubtful; see the notes after them.", "structure": {"cell": {"a": 12.677}, "sites": [["Ho", "24e", 0.296, 0, 0], ["Mn", "4a", 0, 0, 0], ["Mn", "24d", 0, 0.25, 0.25], ["Mn", "32f", 0.1197, 0.1197, 0.1197], ["Mn", "32f", 0.3224, 0.3224, 0.3224]], "relaxed_in": "r²SCAN", "starting_structure": "a measured one from the Crystallography Open Database"}, "values": {"magnetic_order_without_4f_moments": "ferrimagnetic", "kind_of_order_is_decided_in_this_method": true, "net_moment_without_4f_moments_μB_per_formula_unit": 34.86, "magnetisation_without_4f_moments_T": 0.8, "site_moments_without_4f_moments_μB": {"Ho": 0.13, "Mn1": -3.44, "Mn2": -3.63, "Mn3": 3.81, "Mn4": 3.32}, "spin_polarisation_at_fermi_level_percent_without_4f_moments": 80, "list_of_orders": [{"order": "the ground state's order (spins opposed in all of the Mn2–Mn4 pairs at 2.60 Å, all of the Mn1–Mn3 pairs at 2.63 Å and none of the Mn3–Mn3 pairs at 3.03 Å)", "energy_meV_per_magnetic_atom": 0}, {"order": "spins opposed in all of the Mn2–Mn4 pairs at 2.60 Å, none of the Mn1–Mn3 pairs at 2.63 Å and none of the Mn3–Mn3 pairs at 3.03 Å", "energy_meV_per_magnetic_atom": 45}, {"order": "spins opposed in all of the Mn2–Mn4 pairs at 2.60 Å, half of the Mn1–Mn3 pairs at 2.63 Å and all of the Mn3–Mn3 pairs at 3.03 Å", "energy_meV_per_magnetic_atom": 47}]}, "measured": ["The measured magnetic order is ferrimagnetic, from the saturation moment (DeSavage et al., Journal of Applied Physics, 1965). The calculation holds the 4f electrons of Ho in the core, and so leaves out their moments.", "A real order can be non-collinear, or repeat over a longer distance than any of the few arrangements that are calculated."], "ground_state": {"method": "r²SCAN", "program": "our DFT code", "energy_above_hull_meV_per_atom": 0}, "notes_on_the_results": {"notes": ["By their coarse meshes of k-points, the list's energies can be several meV off.", "Its volume ends 8% larger than in the measured structure from which it began, which is beyond the usual error.", "Spins are opposed in all of the Mn2–Mn4 pairs at 2.60 Å and in all of the Mn1–Mn3 pairs at 2.63 Å.", "This is the lowest state found from 79 collinear starts. The list's distances and energies, per Mn, are from rougher runs with fewer k-points, on the structure relaxed from parallel spins. Some spins of a parallel start turned over by themselves, so there is no relaxed parallel state to compare with. The list leaves out further states, from +55 up.", "It isn't a half-metal: the minority spin has a gap of 0.08 eV, but the Fermi level lies 0.11 eV above it."]}}